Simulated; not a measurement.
{"formula": "Cs2CuI2Br4", "space_group": "I4/mmm", "property": "band gap", "method": {"name": "HSE06, without phonons or spin–orbit coupling, but for the values that name the coupling", "program": "dft", "known_error": "In our tests on 44 magnetic insulators of 3d metals, HSE06 missed the measured gap, mostly an edge of absorption, by 0.7 eV on average, and was usually too wide."}, "notes": ["The least direct gap is taken within one spin.", "HSE06's band edges were sought on its k-mesh, at points where the ground state's bands lie at or near their edges, and where its own levels pointed to a narrower gap. So a place that symmetry doesn't fix is usually taken from those bands, and is only rough.", "HSE06 can hold up moments and open a false gap in a compound of more than divalent copper that is really a metal.", "That is with the moments along c, and is only an estimate, since a magnet's band edges may be other states in the two methods.", "Coordinates of k are in the reciprocal axes of the conventional cell.", "The remaining notes are on the crystal's structure and ground state.", "r²SCAN+rVV10 can choose the wrong magnetic order, or give one to a crystal that really has none."], "caution": "The crystal's structure or ground state is in some doubt; see the notes after the results.", "values": {"band_gap_eV": 1.33, "gap_type": "between opposite spins", "valence_top_at": "zone-boundary point k = (0.5, 0, 0.5)", "conduction_bottom_at": "zone-boundary point k = (0, 0, 1)", "least_direct_gap_eV": 1.58, "least_direct_gap_at": "near k = (0.59, 0, 0)", "band_gap_with_spin_orbit_eV": 1.36, "sizes_of_the_largest_moments_within_atomic_spheres_μB": {"Cu": 0.5}}, "structure": {"cell": {"a": 8.416, "c": 8.998}, "sites": [["Cs", "4d", 0, 0.5, 0.25], ["Cu", "2a", 0, 0, 0], ["I", "4e", 0, 0, 0.3473], ["Br", "8h", 0.2029, 0.2029, 0]], "relaxed_in": "r²SCAN+rVV10", "starting_structure": "a calculated one from the Alexandria database"}, "ground_state": {"method": "r²SCAN+rVV10", "program": "dft", "energy_above_hull_meV_per_atom": 45, "band_gap_eV": 0.53, "band_gap_with_spin_orbit_eV": 0.56, "magnetic_order": "ferromagnetic", "kind_of_order_is_decided_in_this_method": false}, "notes_on_the_results": {"notes": ["The valence top is in the majority spin, and the conduction bottom in the other.", "The gap with spin–orbit coupling is HSE06's, plus the 0.03 eV that the coupling adds to the gap in r²SCAN+rVV10 on this structure.", "The remaining notes are on the crystal's structure and ground state.", "The crystal's relaxation began in space group P-1 with 9 atoms in the primitive cell, and ended within 0.03 Å of the higher symmetry of space group I4/mmm.", "The magnetic order is undecided, since the lowest states are too close to rank with confidence. The spins lie 7.5 Å or more apart and hardly couple, so they would be paramagnetic at all but the lowest temperatures."]}, "run_times": {"this_property": ["HSE06 single point with band energies (9 atoms, 3×3×3 k-mesh, bands at 9 k-points, spin-polarised): 65 s on 16 vCPUs (Intel Xeon)."]}}